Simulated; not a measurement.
{"series": "Capture at the levels of Al_Zr–v_O in Hf₀.₅Zr₀.₅O₂ in hafnia's polar orthorhombic form, with Hf and Zr in alternate (001) planes", "what_changes": "the charge", "about": "These values are gathered from the members' own records, and the series may have further members that aren't given here. A pair of members is compared in the methods that have both. The methods disagree on it if two put it in opposite orders, each by more than any stated margin, and it's otherwise too close to tell if one is within that margin. Signs are counted likewise. A percentage is null where the mean size is within the margin. Agreement between methods doesn't show that they're right.", "quantities": [{"quantity": "the level above the valence band, in eV", "methods_and_checks": ["DFT, in supercells of 120 to 224 sites, with the screened hybrid HSE06, r²SCAN with 1/ε∞ of exact exchange (DD-r²SCAN), the middle-range hybrid HISS and plain r²SCAN. Each has its own band edges and its own curves, along the line between the two charges' minima. A small v is a vacancy. HSE06's levels passed their lab check, missing 55 measured ones, mostly in Si, Ge and GaN, by 0.13 eV on average (10% of the gap), while HISS's and r²SCAN's failed it. HSE06's differences within a host missed by 0.14 eV, nearly their own mean size, its only three in oxides were about 0.4 eV too shallow, and no gate oxide or silicon nitride was checked."], "members": [{"member": "(0/-1)", "note": "It lies on site 4 of O's 4 kinds (2 Hf and 2 Zr at a mean 2.19 Å in the crystal).", "HSE06": 4.36, "DD-r²SCAN": 4.8, "HISS": 5.04, "r²SCAN": 3.61}, {"member": "(-2/-3)", "note": "It lies on site 1 of O's 4 kinds (1 Hf and 2 Zr at a mean 2.11 Å in the crystal). -2 is never the stable charge. Its own record has further notes. It's outside the gap in r²SCAN.", "HSE06": 5.3, "DD-r²SCAN": 5.79, "HISS": 6.14, "r²SCAN": 4.47}], "agreement": {"margin": 0.03, "all methods": {"on_each_member's_sign": {"disagree": 0}, "on_each_pair's_order": {"disagree": 0}}, "DD-r²SCAN against HSE06": {"on_each_member's_sign": {"disagree": 0}, "on_each_pair's_order": {"disagree": 0}, "mean_difference": 0.465, "mean_absolute_difference_as_percent_of_the_mean_size": 9.6, "mean_absolute_difference_in_changes_between_members_as_percent_of_their_mean_size": 5.3}, "HISS against HSE06": {"on_each_member's_sign": {"disagree": 0}, "on_each_pair's_order": {"disagree": 0}, "mean_difference": 0.76, "mean_absolute_difference_as_percent_of_the_mean_size": 15.7, "mean_absolute_difference_in_changes_between_members_as_percent_of_their_mean_size": 17.0}, "r²SCAN against HSE06": {"on_each_member's_sign": {"disagree": 0}, "on_each_pair's_order": {"disagree": 0}, "mean_difference": -0.79, "mean_absolute_difference_as_percent_of_the_mean_size": 16.4, "mean_absolute_difference_in_changes_between_members_as_percent_of_their_mean_size": 8.5}}}, {"quantity": "the mean of the two charges' relaxation energies, in eV", "methods_and_checks": ["DFT, in supercells of 120 to 224 sites, with the screened hybrid HSE06, r²SCAN with 1/ε∞ of exact exchange (DD-r²SCAN), the middle-range hybrid HISS and plain r²SCAN. Each has its own band edges and its own curves, along the line between the two charges' minima. A small v is a vacancy. These missed their lab check: 20 in HSE06, mostly in GaN, were too large by 0.17 eV on average (53% of their mean), as an offset and not a factor, though changes within a host were good to 28%."], "members": [{"member": "(0/-1)", "note": "It lies on site 4 of O's 4 kinds (2 Hf and 2 Zr at a mean 2.19 Å in the crystal).", "HSE06": 0.92, "DD-r²SCAN": 0.95, "r²SCAN": 0.83}, {"member": "(-2/-3)", "note": "It lies on site 1 of O's 4 kinds (1 Hf and 2 Zr at a mean 2.11 Å in the crystal). -2 is never the stable charge. Its own record has further notes. r²SCAN's rests on an extended curve.", "HSE06": 0.86, "DD-r²SCAN": 0.9, "HISS": 0.98, "r²SCAN": 0.73}]}, {"quantity": "the classical barrier to capturing an electron, in eV, where the level is in the gap and the curves give one under 2.5", "methods_and_checks": ["DFT, in supercells of 120 to 224 sites, with the screened hybrid HSE06, r²SCAN with 1/ε∞ of exact exchange (DD-r²SCAN), the middle-range hybrid HISS and plain r²SCAN. Each has its own band edges and its own curves, along the line between the two charges' minima. A small v is a vacancy. These missed their lab check: half of 16 in HSE06 were 0.12 to 2.3 eV where the measured activation energy is under 0.09, so a high one doesn't show that the real capture is slow."], "members": [{"member": "(0/-1)", "note": "It lies on site 4 of O's 4 kinds (2 Hf and 2 Zr at a mean 2.19 Å in the crystal).", "HSE06": 0.04, "HISS": 0.07, "r²SCAN": 0.0}, {"member": "(-2/-3)", "note": "It lies on site 1 of O's 4 kinds (1 Hf and 2 Zr at a mean 2.11 Å in the crystal). -2 is never the stable charge. Its own record has further notes.", "DD-r²SCAN": 0.05}]}]}